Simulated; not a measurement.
{"formula": "MgInAlS4", "space_group": "I-4", "property": "infrared spectrum", "method": {"name": "r²SCAN, from the harmonic vibrations at Γ and the Born charges", "program": "dft", "known_error": "In our tests of r²SCAN on 200 measured infrared and Raman lines of 41 crystals, half of the frequencies were within 1.6% and nine in ten within 7%, soft ones worst, but no intensity was compared with a measurement."}, "notes": ["By symmetry, the optical modes are 3A, seen in Raman spectra alone; and 5B + 5E, seen in both Raman and infrared spectra.", "Only a few kinds of bond are examined in naming a mode's motion, so it may also stretch others.", "The lines are at their harmonic, transverse frequencies. Stability away from Γ wasn't calculated. Intensities are areas, averaged over directions and for a mole of the formula as it's written. A relative one has the largest as 100, and is null where symmetry forbids the line. Brackets give the direction of the field that is absorbed. Only the main shares of the kinetic energy are given.", "The remaining notes are on the crystal's structure and ground state.", "The gap in r²SCAN is typically 20 to 30% too narrow, by our tests."], "caution": "Some of these results are doubtful; see the notes after them.", "structure": {"cell": {"a": 5.716, "c": 10.312}, "sites": [["Mg", "2a", 0, 0, 0], ["In", "2b", 0, 0, 0.5], ["Al", "2c", 0, 0.5, 0.25], ["S", "8g", 0.2371, 0.2599, 0.1368]], "relaxed_in": "r²SCAN", "starting_structure": "a calculated one, made by putting other elements into a structure from the Materials Project or the Crystallography Open Database and relaxing it with the learned potential PET-OMat"}, "values": {"infrared_active_lines": 10, "strongest_line_cm-1": 336, "its_intensity_km_per_mol": 888, "total_intensity_km_per_mol": 2724, "highest_polar_longitudinal_frequency_cm-1": 486, "lines": [{"frequency_cm-1": 102, "symmetry": "E (⊥ c)", "relative_intensity": 8, "raman_active": true, "kinetic_energy": "S 62%, In 28%"}, {"frequency_cm-1": 110, "symmetry": "B (∥ c)", "relative_intensity": 2, "raman_active": true, "kinetic_energy": "In 42%, S 29%, Mg 28%"}, {"frequency_cm-1": 158, "symmetry": "E (⊥ c)", "relative_intensity": 2, "raman_active": true, "kinetic_energy": "S 46%, Mg 23%, Al 16%"}, {"frequency_cm-1": 198, "symmetry": "B (∥ c)", "relative_intensity": 8, "raman_active": true, "kinetic_energy": "S 73%, Al 26%"}, {"frequency_cm-1": 200, "symmetry": "A", "relative_intensity": null, "raman_active": true, "kinetic_energy": "S 100%"}, {"frequency_cm-1": 291, "symmetry": "E (⊥ c)", "relative_intensity": 8, "raman_active": true, "kinetic_energy": "S 53%, Mg 27%, In 15%"}, {"frequency_cm-1": 295, "symmetry": "A", "relative_intensity": null, "raman_active": true, "kinetic_energy": "S 100%"}, {"frequency_cm-1": 296, "symmetry": "B (∥ c)", "relative_intensity": 32, "raman_active": true, "kinetic_energy": "S 47%, Mg 30%, In 18%"}, {"frequency_cm-1": 336, "symmetry": "E (⊥ c)", "relative_intensity": 100, "raman_active": true, "kinetic_energy": "S 59%, Mg 37%"}, {"frequency_cm-1": 354, "symmetry": "A", "relative_intensity": null, "raman_active": true, "kinetic_energy": "S 100%"}, {"frequency_cm-1": 354, "symmetry": "B (∥ c)", "relative_intensity": 2, "raman_active": true, "kinetic_energy": "S 64%, Mg 33%"}, {"frequency_cm-1": 405, "symmetry": "B (∥ c)", "relative_intensity": 61, "raman_active": true, "kinetic_energy": "Al 57%, S 43%", "motion": "stretches Al–S"}, {"frequency_cm-1": 450, "symmetry": "E (⊥ c)", "relative_intensity": 84, "raman_active": true, "kinetic_energy": "Al 63%, S 37%", "motion": "stretches Al–S"}]}, "ground_state": {"method": "r²SCAN", "program": "dft", "energy_above_hull_meV_per_atom": 15, "magnetic_order": "none"}, "notes_on_the_results": {"notes": ["The second strongest line, at 450 cm⁻¹, is 84% as strong as the strongest, so a small error could make them change places.", "The Born charges, as means over directions and each element's atoms, are 2.02 for Mg, 2.80 for In, 2.47 for Al and −1.82 for S. A line's dipole needn't follow from the mean Born charges, since their principal values run from −2.43 to −1.07 for S."]}, "run_times": {"this_property": ["r²SCAN DFPT Γ-point phonons, permittivity and Born charges with their ground state (7 atoms, 4×4×4 k-mesh, further k-points of its own for the field's response): 17 s on 16 vCPUs (AMD EPYC)."]}}